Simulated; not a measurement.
{"formula": "Lu2TlC", "space_group": "P6_3/mmc", "property": "Bader charges", "method": {"name": "r²SCAN, with Bader's analysis of the density", "program": "our DFT code", "known_error": "In our tests on over 100 crystals, our DFT code's and VASP's mean charges of an element differed by 0.01 e in the median, and by about 0.3 e at most, in perchlorates, where our DFT code's match a calculation with all the electrons."}, "notes": ["A Bader charge is not an oxidation state: in a salt it's usually smaller, and in an alloy it also counts how the atoms share the space.", "Our own script averages the atoms' charges, and gives any maximum of the density on a bond between two like atoms of a non-metal or metalloid to those atoms.", "Electrons between the atoms, as in an electride, count as an atom's unless the density has a maximum there.", "The values leave out spin–orbit coupling."], "values": {"mean_charges_e": {"Lu": 1.67, "Tl": -1.06, "C": -2.29}, "mean_basin_volumes_Å3": {"Lu": 15.2, "Tl": 35.3, "C": 18.2}}, "structure": {"cell": {"a": 3.511, "c": 15.735}, "sites": [["Lu", "4f", "1/3", "2/3", 0.5824], ["Tl", "2c", "1/3", "2/3", 0.25], ["C", "2a", 0, 0, 0]], "relaxed_in": "r²SCAN", "starting_structure": "a calculated one, made by putting other elements into a structure from the Materials Project or the Crystallography Open Database and relaxing it with the learned potential PET-OMat"}, "ground_state": {"method": "r²SCAN", "program": "our DFT code", "energy_above_hull_meV_per_atom": 0, "magnetic_order": "none"}, "notes_on_the_results": {"notes": ["The remaining notes are on the crystal's structure and ground state.", "Spin–orbit coupling takes the ground state's density of states at the Fermi level from 0.38 to 0.18 per eV per atom."]}, "run_times": {"this_property": ["Our DFT code, r²SCAN single point with Bader charges (8 atoms, 784 k-points): 41 s on 4 vCPUs (Intel Xeon)."]}}